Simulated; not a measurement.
{"formula": "CsCeCdSe3", "space_group": "Cmcm", "property": "relaxed structure and ground state", "method": {"name": "rVV10", "program": "VASP 6.6.1", "in_general": "The crystal is relaxed with density functional theory in VASP, a plane-wave PAW code, using rVV10, a nonlocal van der Waals functional, with spin. DFT starts from a learned potential's guess (PET-MAD or PET-OMat) where that lies near the starting structure, and from the starting structure too where the guess goes far. A few collinear magnetic orders are tried wherever a moment survives, and the relaxation keeps the starting symmetry unless such an order lowers it. All this is at 0 K, for perfectly ordered crystals, without zero-point energy, spin–orbit coupling or a Hubbard U. VASP gives the energies, forces and stresses, and our own optimiser moves the atoms and the cell, with the stress corrected for the finite cutoff.", "caveats": ["A partly filled f shell can have several states, which VASP didn't search, so this one may not be the lowest. We haven't tested this functional against measurements on such crystals."]}, "notes": ["Ce's 4f electrons are in the valence. Functionals often place such levels poorly, and we haven't tested rVV10 on them.", "A partly filled f shell can have several states, which VASP didn't search, so this one may not be the lowest. We haven't tested this functional against measurements on such crystals."], "caution": "Some of these results are doubtful; see the notes after them.", "structure": {"cell": {"a": 4.434, "b": 15.767, "c": 11.511}, "sites": [["Cs", "4c", 0, 0.2578, 0.25], ["Ce", "4a", 0, 0, 0], ["Cd", "4c", 0, 0.5425, 0.25], ["Se", "4c", 0, 0.9379, 0.25], ["Se", "8f", 0, 0.3735, 0.5505]], "relaxed_in": "rVV10", "starting_structure": "a measured one from the Crystallography Open Database", "before_relaxation": {"space_group": "Cmcm", "cell": {"a": 4.388, "b": 15.758, "c": 11.424}, "sites": [["Cs", "4c", 0, 0.2578, 0.25], ["Ce", "4a", 0, 0, 0], ["Cd", "4c", 0, 0.5401, 0.25], ["Se", "4c", 0, 0.9396, 0.25], ["Se", "8f", 0, 0.3764, 0.5535]]}}, "values": {"volume_Å3_per_atom": 33.54, "density_g_per_cm3": 5.14, "formation_energy_eV_per_atom": -1.359, "band_gap_eV": 0.28, "least_direct_gap_eV": 0.34, "magnetic_order": "antiferromagnetic", "net_spin_moment_μB_per_formula_unit": 0.0, "largest_atomic_spin_moment_μB": 0.99}, "measured": ["Measured at 153 K: a = 4.388 Å, b = 15.758 Å and c = 11.424 Å (Mitchell et al., Inorganic Chemistry, 2003; COD 4313789). The relaxed volume is 1.9% larger. In the measured cell, the relaxed fractional coordinates put every atom within 0.06 Å of its measured place."], "notes_on_the_results": {"notes": ["Relaxed CsCeCdSe₃: space group Cmcm, 12 atoms in the primitive cell, 33.54 Å³ per atom, 5.14 g/cm³", "Neighbours: Cs has 8 Se (2 at 3.60, 4 at 3.81 and 2 at 3.91 Å). Ce has 6 Se at 3.04 Å [CeSe₆ octahedron, angles 86 to 94°]. Cd has 4 Se (2 at 2.65 and 2 at 2.76 Å) [CdSe₄ tetrahedron, angles 107 to 120°]. Se1 has 2 Cd at 2.76 Å, 2 Ce at 3.04 Å and 2 Cs at 3.60 Å. Se2 has 1 Cd at 2.65 Å, 2 Ce at 3.04 Å and 3 Cs (2 at 3.81 and 1 at 3.91 Å). The shortest Ce–Cd distance is 3.69 Å.", "Formation energy: −1.359 eV per atom, from bcc Cs (space group Im-3m), fcc Ce (space group Fm-3m), hcp Cd (space group P6_3/mmc) and trigonal Se (space group P3_121).", "Magnetism: undecided, since the states that were compared may fill their orbitals differently. The results here are for the one that ends lowest, which is antiferromagnetic, with no net moment. Spins are parallel out to 4.43 Å, and opposed in all of the Ce–Ce pairs at 5.76 Å and in all at 7.27 Å. The spins form alternating (001) layers, 5.8 Å apart. The pairs that Se bridges at over 140° are Ce–Se–Ce at 5.76 Å (142°), all opposed. The moments within atomic spheres, whose radii are about 0.4 of each atom's shortest bond and so grow with it, are Ce ±0.99 μB.", "This is the lowest state found from ten collinear starts. On the structure relaxed from parallel spins, rougher runs with fewer k-points give the states these energies in meV per Ce, by the share of Ce–Ce pairs that are opposed: all at 4.43 Å, all at 5.76 Å and half at 8.19 Å, −143; this order (none at 4.43 Å, all at 5.76 Å and none at 8.19 Å), −143; all at 4.43 Å, half at 5.76 Å and half at 8.19 Å, −143; none at 4.43 Å, all at 5.76 Å and all at 8.19 Å, −143; parallel, 0. With the full k-points, and relaxed only where that promised a gain, this state lies 143 meV per Ce below parallel spins. This order promised next to none, so its structure is the one to which the parallel start relaxed. The list leaves out further states, from +0.1 up.", "In our runs on such 4f spins, the parallel order and the best opposed one mostly lie within a few meV, so a difference this large probably comes from another filling of the 4f orbitals. It isn't counted as a coupling of the spins, and the order is in doubt.", "Band gap (rVV10): 0.28 eV, indirect, from the zone-boundary point k = (0.5, 0.5, 0) to Γ. The least direct gap is 0.34 eV, at Γ. Here k is in the reciprocal axes of the conventional cell."], "on_the_method": {"caveats": ["In our runs on such 4f spins, the parallel order and the best opposed one mostly lie within a few meV, so a difference this large probably comes from another filling of the 4f orbitals. It isn't counted as a coupling of the spins, and the order is in doubt."]}}, "run_times": {"this_calculation": ["VASP, rVV10 single point, 8 runs (12 atoms): from 89 s (81 k-points, light settings) to 15 min (12 k-points, spin-polarised, light settings) on 16 vCPUs, summing to 58 min.", "VASP, rVV10 single point, 7 runs (24 atoms, 40 k-points, spin-polarised, light settings): 5.0 min to 2.0 h each on 32 vCPUs (AMD EPYC), summing to 3.1 h.", "The learned potential PET-OMat, finite-difference Hessian to precondition DFT's relaxation, 2 runs (12 atoms): 12 to 16 s each on 4 vCPUs (Intel Xeon).", "VASP, rVV10 relaxation, 2 runs (12 atoms, spin-polarised): 16 min (81 k-points, 3 steps) and 18 min (24 k-points, 4 steps) on 16 vCPUs (Intel Xeon).", "VASP, rVV10 single point with band energies (12 atoms, 81 k-points, bands at 119 k-points, spin-polarised): 10 min on 16 vCPUs (Intel Xeon).", "Together these used 125 vCPU-hours."]}}